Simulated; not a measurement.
{"formula": "Gd4CoCl5", "space_group": "C2/m", "property": "refractive index and optical absorption", "method": {"name": "r²SCAN+rVV10 by independent particles, moved to HSE06's gap, without excitons, local fields, phonons or spin–orbit coupling", "program": "dft", "known_error": "We have no test on magnets, and in our tests on 54 other crystals with direct gaps over 1.2 eV, it missed the refractive index measured below the gap by 3% on average."}, "notes": ["HSE06 can hold up moments and open a false gap in a compound that is really a metal, as many with one d electron or a mixed valence are.", "The onsets share the error of HSE06's gap. In our tests on 44 magnetic insulators of 3d metals, HSE06 missed the measured gap, mostly an edge of absorption, by 0.7 eV on average, and was usually too wide.", "The remaining notes are on the crystal's structure and ground state.", "Without a U, the gap in r²SCAN+rVV10 of a compound with moments on an open d shell can be several times too narrow.", "r²SCAN+rVV10 can choose the wrong magnetic order, or give one to a crystal that really has none."], "caution": "Some of these results are doubtful; see the notes after them.", "structure": {"cell": {"a": 17.311, "b": 3.932, "c": 8.164, "beta": 106.6}, "sites": [["Gd", "4i", 0.1506, 0, 0.0866], ["Gd", "4i", 0.4955, 0, 0.7664], ["Co", "2a", 0, 0, 0], ["Cl", "2c", 0, 0, 0.5], ["Cl", "4i", 0.3249, 0, 0.6632], ["Cl", "4i", 0.3293, 0, 0.1508]], "relaxed_in": "r²SCAN+rVV10", "starting_structure": "a guess, made by putting other elements into a known structure and scaling its cell"}, "values": {"refractive_index_at_long_wavelengths": 2.67, "electronic_permittivity": 7.13, "refractive_index_at_589_nm": 2.66, "refractive_index_at_589_nm_by_polarisation": {"at 16° from b": 2.38, "nearly perpendicular to the bc plane": 2.73, "at 16° from c": 2.85}, "birefringence_at_long_wavelengths": 0.337, "birefringence_at_589_nm": 0.471, "abbe_number": null, "onset_of_direct_absorption_at_1_per_μm_eV": 1.15, "onset_above_band_gap_eV": 0.58, "onset_of_direct_absorption_at_10_per_μm_eV": 1.65, "direct_absorption_at_589_nm_per_μm": 18, "efficiency_of_an_ideal_solar_cell_0.5_μm_thick_by_direct_absorption_percent": 12.7}, "ground_state": {"method": "r²SCAN+rVV10", "program": "dft", "energy_above_hull_meV_per_atom": 0, "magnetic_order": "antiferromagnetic"}, "notes_on_the_results": {"notes": ["Every transition is moved up by 0.39 eV, which makes the least direct gap 0.59 eV, as in HSE06. That is also its band gap, to within 0.02 eV.", "The transition across r²SCAN+rVV10's least direct gap is forbidden or nearly so: its Kane energy 2|p|²/m is under 0.01 eV. No transition at that point up to 3.0 eV higher has a mean Kane energy of 1 eV.", "Direct absorption that is under 1 per μm, but can still matter in a thick piece, begins at the least direct gap of 0.59 eV.", "Some polarisation reaches 1 per μm at 1.03 eV, and at 1.23 eV all of them do, a spread of 0.21 eV. The first polarisation lies at 33° from b and the last at 27° from c, 74° apart.", "Up to 8 eV, the mean ε₂, smoothed by 0.1 eV, has peaks of 4.8 at 1.9 eV and 6.3 at 4.5 eV.", "Light of 589 nm lies above the direct gap, so the index there is the real part of a complex one, which we haven't tested and which can change fast with the wavelength. The mean index doesn't rise from 656 nm to 486, where it is 2.79 and 2.46, so it has no Abbe number.", "Sunlight (AM1.5G) offers 63.8 mA/cm² above the band gap of 0.57 eV, of which a film 500 nm thick on a mirror, with no reflection at its front, absorbs 46.6. With only the radiative loss of a perfect absorber with that gap, a film's efficiency would be 12.7%. That is as uncertain as the absorption near the edge.", "The shift exceeds the gap that it corrects, so the strength of the absorption near the edge is uncertain. Where that absorption is strong, the index is uncertain too, even at long wavelengths. In a magnet one shift for all transitions is crude, and those within an ion's own shell, which colour many such crystals, are missing. Its magnetic order, with its orbitals, has less symmetry than the given structure, and so adds to any difference between polarisations. Domains, or warmth, would average that part out. r²SCAN+rVV10 misplaces the f levels of Gd, so the transitions from or to them are unreliable.", "The remaining notes are on the crystal's structure and ground state.", "In its magnetic order, a distortion strains the crystal by up to 1.0% and shifts atoms by up to 0.09 Å, which is averaged out in the structure that is given."]}, "run_times": {"this_property": ["HSE06 single point with band energies, 3 runs (20 atoms, 18 k-points, bands at 7 k-points, spin-polarised): 2.0 to 2.8 min each on 32 vCPUs (Intel Xeon), summing to 7.0 min.", "PBEsol+U single point, 4 runs (20 atoms, 8 k-points, spin-polarised): 31 to 49 s each on 4 vCPUs (Intel Xeon), summing to 2.8 min.", "PBEsol+U search for the lowest filling of the orbitals (20 atoms, 8 k-points, spin-polarised, light settings): 3.7 min on 4 vCPUs (Intel Xeon).", "PBEsol+U single point, 2 runs (20 atoms, 8 k-points, spin-polarised): 53 to 71 s each on 4 vCPUs (Intel Xeon).", "r²SCAN+rVV10 single point with independent-particle optics (20 atoms, 96 k-points, 48-point k-mesh for the optics, 326 bands, k·p interpolation between the k-points, spin-polarised): 8.7 min on 16 vCPUs (Intel Xeon).", "r²SCAN+rVV10 single point with independent-particle optics (20 atoms, 96 k-points, 1 k-point for the optics, 132 empty bands, spin-polarised): 6.6 min on 16 vCPUs (Intel Xeon).", "Together these used 8.4 vCPU-hours."]}}